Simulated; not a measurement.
{"property": "core-level binding energies and their shifts (XPS)", "surface": "bare Ru(0001)", "species": "NH3 (ammonia), adsorbed whole. Its N is bonded to 1 Ru of the surface.", "structure_from": "r²SCAN+rVV10 in our DFT code relaxed it, after a search with a learned potential. It's the lowest structure found in which the adsorbate stays whole, and its reactions, which may lead lower, weren't searched for. In that functional it lies at -1.30 eV from the clean slab and the free adsorbate.", "series": ["Core levels after adsorption of the hydrides of C, N, O and F on bare Ru(0001), changing the element", "Core levels after adsorption of the hydrides of group 15 on bare Ru(0001), changing the element", "Core levels after adsorption of ammonia and the methylamines on bare Ru(0001), changing the number of methyl groups", "Core levels after adsorption of ammonia and the primary amines, RNH2, on bare Ru(0001), changing the group R", "Core levels after adsorption of NHx on bare Ru(0001), changing the number of H", "Core levels after adsorption of NH3 on the close-packed faces of bare metals, changing the metal", "Core levels after adsorption of NH3 on the metals, nitrides and oxides that meet in selective deposition, changing the surface", "Core levels after adsorption of NH3 on Ru(0001), changing how the surface is ended"], "slab": "The slab was cut from the bulk crystal, with 4 atomic layers. The lowest 2 are held at the bulk's places. Here its cell has 64 Ru, N and 3 H in all, on 1.01 nm², which makes 0.99 of the added species per nm².", "definition": "A binding energy is the energy that takes one electron out of that atom's core shell, with the other electrons relaxed and the nuclei held, as in the main line of an X-ray photoelectron spectrum (XPS). It counts from the Fermi level. For a shift from a gas, the clean face's work function is added. A shift is this line less the other, so that a positive one is a higher binding energy. Its initial-state part is the change in the depth of the shell's Kohn–Sham level without a hole, and its final-state part is the rest, which is negative where the hole is better screened. Satellites, multiplets and vibrations are left out.", "method": "Plane-wave PAW DFT in VASP 6.6.1, in r²SCAN, RPBE and PBEsol, all on that one structure, with a cutoff of 450 eV, real-space projectors, Gaussian smearing of 0.15 eV, a shifted 3×3 mesh, and the Coulomb kernel cut off across the vacuum. The PAW files are Ru, N_GW and H. Each energy is the difference of two self-consistent total energies, with and without the hole (ΔSCF). The hole is spherical and has no spin, and the rest of the core is frozen. The runs have no spin. The electron goes to the Fermi level. Our own classical correction, for a charge and its mirror image with the calculated dipole, takes out the repulsion of the hole's periodic images. Charges are Bader's, from critic2, and count the hole's own. They're only a rough guide to a shift, since a hole makes its atom's basin swell, and the border between two atoms of one element moves easily. So a species' gain of Bader electrons overstates what the hole draws from the slab, most of all where its atom is bonded to the surface. A bond here is a distance within about 0.4 Å of the sum of two covalent radii.", "scale": "The calculation gives only differences, so each functional is made to match one measured line of each element, which no shift depends on: N 1s at 405.52 eV in NH3 gas (as given by Jana and Herbert, 2023); Ru 3d5/2 at 280 eV from the Fermi level in ruthenium (as given by the X-Ray Data Booklet).", "known_errors": "Our lab check was on faces of metals, clean and with atoms or small molecules. r²SCAN missed 19 measured shifts of the substrate's own top atoms by 0.07 eV on average, or 20% of their mean size (RPBE by 0.06 eV and PBEsol by 0.06 eV), and by 0.1 at most, and had the right sign in 15 of the 15 of 0.2 eV or more. It missed 34 binding energies by 0.20 eV on average, or 0.05% (RPBE by 0.26 eV and PBEsol by 0.27 eV), and by 0.7 at most. In a change of those from one species or surface to another it missed by 0.29 eV, or 23% of the changes' mean size. That met our own marks. On the molecules by which we chose the PAW files, r²SCAN's shifts differed on average from those of all-electron PySCF, whose whole core relaxes, by 0.04 eV for N (1%; 8 molecules; 0.02 eV in the final-state part alone) and 0.34 eV for Ru (5%; 3 molecules; 0.07 eV in the final-state part alone). In tests on Al, Cu or Ru, a line moved by 0.02 eV on average and 0.07 at most with the holes twice as far apart, at the same coverage (6 holes, in PBEsol); by 0.01 eV on average and 0.02 at most with a finer k-mesh (6 holes, in PBEsol); by 0.04 eV on average and 0.14 at most with a cutoff of 600 eV and exact projectors (6 holes, in r²SCAN). At the top of a tall species the holes' distance moved one by 0.11 eV. No thicker slab of a metal was tested. No shift of a surface species from a free molecule was checked against measurements, and such a one also has the error of the face's vacuum level. The lines are for this coverage, and include the field of the species in the other cells. In three PBEsol tests outside metals, a quarter of the coverage moved a line by 0.14 to 0.37 eV, or 14 to 27% of the species' change to the vacuum level. A line also depends on its structure: bonds 0.02 Å shorter moved one molecule's Hf 4f by 0.22 eV.", "substrate": {"about": "Its own lines are of a hole in a supercell of 96 atoms of the bulk crystal, at the slab's calculated lattice. The scales' crystals have lattices of their own, so even a pure metal's line can differ a little from the one that sets its scale.", "binding_energy_eV": {"Ru 3d5/2": {"r²SCAN": 279.99, "RPBE": 280.0, "PBEsol": 279.99}}, "clean_face's_work_function_eV": {"r²SCAN": 5.05, "RPBE": 4.87, "PBEsol": 5.17}, "work_function_with_the_species_in_r²SCAN_eV": 4.22}, "lines": [{"line": "N 1s", "atom": "N1", "which_is": "N in NH3, bonded to 3 H, and to Ru of the surface", "atoms_like_it_with_itself": 1, "bond_lengths_ang": {"H": [1.02, 1.02, 1.02], "surface Ru": [2.2]}, "height_over_the_clean_face's_outermost_heavy_atom_ang": 2.2, "binding_energy_eV": {"r²SCAN": 399.93, "RPBE": 399.91, "PBEsol": 399.86}, "shifts": [{"from": "free NH3's N bonded to 3 H", "eV": {"r²SCAN": -0.54, "RPBE": -0.75, "PBEsol": -0.49}, "initial-state_part_in_r²SCAN_eV": 3.04, "final-state_part_in_r²SCAN_eV": -3.58}], "in_r²SCAN": {"bader_charge_without_and_with_the_hole_e": [-1.22, -1.4], "species'_gain_of_bader_electrons_with_the_hole": 0.5, "correction_for_the_hole's_images_already_included_eV": -0.01}}, {"line": "Ru 3d5/2", "atom": "Ru2", "which_is": "surface Ru bonded to 9 Ru, and to N of the species", "atoms_like_it_with_itself": 1, "bond_lengths_ang": {"Ru": "2.62 to 2.73", "species N": [2.2]}, "height_over_the_clean_face's_outermost_heavy_atom_ang": 0.1, "binding_energy_eV": {"r²SCAN": 279.84, "RPBE": 279.84, "PBEsol": 279.87}, "shifts": [{"from": "the substrate's own line", "eV": {"r²SCAN": -0.15, "RPBE": -0.15, "PBEsol": -0.13}, "initial-state_part_in_r²SCAN_eV": -0.13, "final-state_part_in_r²SCAN_eV": -0.02}], "in_r²SCAN": {"bader_charge_without_and_with_the_hole_e": [0.11, -0.18], "correction_for_the_hole's_images_already_included_eV": 0.0}}], "agreement_of_the_functionals": {"shifts_whose_sign_they_agree_on": 2, "shifts_whose_sign_they_disagree_on": 0, "their_mean_span": "0.14 eV, or 41% of the shifts' mean size"}, "clean_face's_top_atoms'_binding_energies_in_r²SCAN_eV": ["Ru bonded to 9 Ru, 0.0 Å deep: 279.65", "Ru bonded to 12 Ru, 2.0 Å deep: 280.16"], "structure": {"about": "In Å, with z along the outward normal. The atoms with lines are numbered, and the rest of the species and the slab's nearest atoms follow.", "cell_ang": [[10.788, 0.0, 0.0], [-5.394, 9.343, 0.0], [0.0, 0.0, 19.0]], "atoms": ["N1 0.00 0.00 0.00", "Ru2 0.00 0.00 -2.20", "H 0.82 -0.48 0.35", "H 0.01 0.95 0.36", "H -0.83 -0.47 0.35", "Ru -1.35 0.78 -4.30", "Ru 0.00 -1.56 -4.30", "Ru 1.35 0.78 -4.30", "Ru -1.36 2.36 -2.26", "Ru 1.36 -2.36 -2.26", "Ru 2.72 0.00 -2.26", "Ru -2.72 0.00 -2.26", "Ru 1.36 2.36 -2.26", "Ru -1.36 -2.36 -2.26"]}, "run_times": ["the ground state of a slab in VASP, in PBEsol and then RPBE and then r²SCAN (68 atoms): 1,538 s on 16 vCPUs (AMD EPYC).", "a core hole of a slab in VASP, in PBEsol and then RPBE and then r²SCAN, 2 runs (68 atoms): 1,118 to 1,496 s each on 16 vCPUs (AMD EPYC)."]}